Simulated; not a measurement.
{"material": "amorphous In₀.₇La₀.₃O₁.₅ on 4H-SiC", "family": "amorphous insulators on GaN and silicon carbide", "design": {"channel": "4H-SiC", "host": "In", "guest": "La", "share": 0.3, "nitrogen": 0}, "what": "one cell of amorphous In₀.₇La₀.₃O₁.₅", "formula": "In31La13O66", "method": "Quenched from the melt with the learned potential PET-MAD, which also gave the vibrations, and relaxed with its cell in r²SCAN (our DFT code). The gap with vibrations is from one snapshot, so its difference from the gap at rest is noisy. A gap is at Γ. It passes over one filled level for every 20 anions, and up to as many empty ones that are spread over fewer than ten atoms. The optical permittivity is from r²SCAN in VASP.", "check_against_measurements": {"summary": "Barriers for holes were compared with 18 photoemission values from three groups, mostly of simple oxides on GaN. A change of insulator within one group's values was 0.63 eV off, against 1.03 eV for predicting no change, but among the metal oxides alone it was hardly better than predicting no change. Barriers for electrons failed the same check (1.6 eV off, no better than no change), and oxynitrides, the interface's own dipole and the other properties are unchecked.", "properties": {"barrier for holes": {"bar": "missed, with an error in a change of 0.63 eV, where 0.5 was allowed and predicting no change gives 1.03", "least_change_taken_as_resolved": "0.65 eV"}}, "failed": {"barrier for electrons": "an error in a change of 1.63 eV, against a bar of 0.50 and 1.60 for predicting no change"}}, "known_limit": "Against 12 measured cases on GaN and SiC, ten of this method's conduction edges were within about 0.8 eV, as often high as low. MgO's was about 3 eV too low, and that of an oxide of Al and Ti 1.5 eV too high. So a change in the barrier for electrons between insulators was no better than predicting none.", "caveats": ["By our own rule, a cell is partly crystallised if its cations' strongest Bragg peak is over half a perfect crystal's. Glassy ones have 0.15 to 0.4 of it, and some lie between.", "The hybrid's gaps of these glasses can miss those of real films by about 2 eV either way. Silica's is 9.9 eV against a measured 8.9 (Afanas'ev and Stesmans, 2000), and MgO's barriers on GaN are 2.3 eV for holes and 0.1 for electrons, against a measured 1.2 and 2.8 (Supardan and colleagues, 2019)."], "quench_ps": 13.8, "partly_crystallised": false, "density_g_cm3": 6.279, "optical_permittivity_zz": 4.082, "gap_ev": {"r2scan": 2.022, "hse06": 2.963, "dielectric_dependent_pbe0": 3.643, "dielectric_dependent_pbe0_with_vibrations": 3.345}, "cations": {"In": {"anions_around": 5.194, "median_bond_angstrom": 2.146}, "La": {"anions_around": 6.846, "median_bond_angstrom": 2.493}}, "largest_force_left_ev_angstrom": 0.034, "structure_from_learned_potential": {"lattice_angstrom": [[11.925, 0.0, 0.0], [0.0, 11.925, 0.0], [0.0, 0.0, 11.925]], "sites_fractional": [["La", 0.3892, 0.1676, 0.8275], ["O", 0.0153, 0.3461, 0.3715], ["O", 0.0103, 0.0375, 0.3145], ["In", 0.7024, 0.5651, 0.8916], ["In", 0.3779, 0.1283, 0.4962], ["La", 0.0595, 0.9175, 0.8277], ["O", 0.7745, 0.4075, 0.9161], ["In", 0.9349, 0.5912, 0.2791], ["In", 0.6038, 0.0219, 0.5521], ["O", 0.6599, 0.3134, 0.1197], ["In", 0.0594, 0.7951, 0.5499], ["O", 0.1767, 0.8284, 0.6825], ["La", 0.4733, 0.3729, 0.0396], ["In", 0.1751, 0.7242, 0.0975], ["In", 0.0981, 0.2054, 0.6563], ["In", 0.5717, 0.965, 0.1253], ["O", 0.1443, 0.1346, 0.151], ["La", 0.1327, 0.1794, 0.3627], ["In", 0.0506, 0.9828, 0.1527], ["O", 0.8164, 0.2294, 0.3146], ["O", 0.2071, 0.8164, 0.4506], ["O", 0.1959, 0.8913, 0.1488], ["O", 0.7251, 0.3671, 0.5792], ["In", 0.9637, 0.6259, 0.7254], ["O", 0.5881, 0.6033, 0.3442], ["O", 0.677, 0.8912, 0.4564], ["In", 0.5816, 0.2791, 0.5394], ["O", 0.5045, 0.1498, 0.6395], ["O", 0.4374, 0.9915, 0.8687], ["O", 0.4012, 0.0099, 0.1207], ["O", 0.8299, 0.4943, 0.4056], ["O", 0.8722, 0.4638, 0.1679], ["O", 0.2049, 0.0429, 0.8952], ["La", 0.576, 0.8681, 0.8588], ["La", 0.0985, 0.2015, 0.965], ["In", 0.2716, 0.6608, 0.3997], ["O", 0.6392, 0.8193, 0.0489], ["O", 0.5173, 0.4931, 0.5879], ["O", 0.6937, 0.0517, 0.2134], ["O", 0.3132, 0.2538, 0.0067], ["In", 0.3197, 0.1702, 0.1645], ["O", 0.3098, 0.0926, 0.3343], ["O", 0.4048, 0.3052, 0.4973], ["O", 0.7782, 0.2065, 0.7971], ["La", 0.9558, 0.4981, 0.9847], ["In", 0.5226, 0.653, 0.6542], ["O", 0.4193, 0.7199, 0.493], ["O", 0.6014, 0.6724, 0.8082], ["La", 0.2891, 0.6743, 0.849], ["O", 0.6011, 0.371, 0.373], ["In", 0.8547, 0.3198, 0.4609], ["O", 0.409, 0.7866, 0.9781], ["O", 0.8784, 0.9065, 0.1611], ["In", 0.9256, 0.3013, 0.1927], ["O", 0.7908, 0.6757, 0.239], ["O", 0.5944, 0.5474, 0.0382], ["In", 0.6339, 0.2119, 0.2683], ["O", 0.4285, 0.9592, 0.5119], ["O", 0.5601, 0.142, 0.4212], ["O", 0.9152, 0.8511, 0.4748], ["O", 0.9413, 0.2801, 0.6102], ["O", 0.2563, 0.3129, 0.2744], ["O", 0.9834, 0.0118, 0.9885], ["In", 0.7857, 0.8165, 0.5904], ["O", 0.0526, 0.6161, 0.5745], ["O", 0.8728, 0.2083, 0.0526], ["O", 0.0369, 0.6272, 0.1249], ["O", 0.278, 0.5871, 0.0301], ["O", 0.8361, 0.6625, 0.9589], ["In", 0.5739, 0.7626, 0.4024], ["In", 0.0901, 0.473, 0.4755], ["In", 0.418, 0.3735, 0.3315], ["In", 0.8311, 0.0918, 0.6835], ["O", 0.0047, 0.3575, 0.8412], ["O", 0.511, 0.8405, 0.255], ["In", 0.327, 0.8461, 0.5943], ["La", 0.4679, 0.675, 0.125], ["O", 0.1635, 0.3803, 0.6025], ["In", 0.7051, 0.2434, 0.9564], ["O", 0.4148, 0.487, 0.2], ["In", 0.1563, 0.4249, 0.777], ["O", 0.0919, 0.5817, 0.8353], ["O", 0.929, 0.7937, 0.6998], ["O", 0.9993, 0.0699, 0.7179], ["In", 0.3447, 0.44, 0.5908], ["La", 0.6856, 0.491, 0.2135], ["O", 0.4694, 0.2487, 0.2091], ["In", 0.8202, 0.0417, 0.0596], ["O", 0.2815, 0.4953, 0.4362], ["O", 0.2045, 0.2536, 0.7893], ["La", 0.3316, 0.9077, 0.2993], ["O", 0.5396, 0.2677, 0.8966], ["O", 0.1743, 0.8037, 0.9395], ["O", 0.6698, 0.6855, 0.557], ["O", 0.2059, 0.129, 0.5444], ["In", 0.6712, 0.5186, 0.4841], ["O", 0.318, 0.4965, 0.7515], ["O", 0.7087, 0.9464, 0.69], ["O", 0.8222, 0.5348, 0.7388], ["In", 0.8003, 0.7635, 0.0936], ["In", 0.3087, 0.9343, 0.9828], ["In", 0.8447, 0.3599, 0.7464], ["O", 0.0663, 0.3623, 0.095], ["O", 0.4223, 0.7771, 0.7242], ["O", 0.7691, 0.1097, 0.5247], ["La", 0.8288, 0.9981, 0.3591], ["O", 0.0974, 0.5845, 0.3413], ["O", 0.6683, 0.0489, 0.9793], ["O", 0.297, 0.7039, 0.2358], ["La", 0.2034, 0.4758, 0.1855]]}, "structure_after_r2scan": {"lattice_angstrom": [[11.554, -0.241, -0.005], [-0.241, 12.298, -0.063], [-0.005, -0.063, 11.955]], "sites_fractional": [["La", 0.389, 0.1582, 0.827], ["O", 0.0271, 0.3529, 0.3894], ["O", 0.0108, 0.0308, 0.3123], ["In", 0.7009, 0.562, 0.8894], ["In", 0.3701, 0.1305, 0.4931], ["La", 0.0603, 0.9237, 0.8222], ["O", 0.7727, 0.4078, 0.9156], ["In", 0.9366, 0.5918, 0.282], ["In", 0.5986, 0.0226, 0.5525], ["O", 0.6884, 0.3066, 0.1272], ["In", 0.0595, 0.7935, 0.5483], ["O", 0.1783, 0.8304, 0.6827], ["La", 0.4723, 0.3699, 0.0402], ["In", 0.1775, 0.7243, 0.0957], ["In", 0.1, 0.2167, 0.6562], ["In", 0.5731, 0.9532, 0.1269], ["O", 0.141, 0.1317, 0.1448], ["La", 0.1208, 0.1866, 0.3529], ["In", 0.0508, 0.979, 0.1501], ["O", 0.8246, 0.2279, 0.3161], ["O", 0.2109, 0.8093, 0.449], ["O", 0.1953, 0.8881, 0.1491], ["O", 0.7291, 0.3673, 0.5787], ["In", 0.9605, 0.631, 0.7274], ["O", 0.5872, 0.5964, 0.3557], ["O", 0.6707, 0.8902, 0.4619], ["In", 0.5828, 0.2757, 0.5359], ["O", 0.499, 0.1514, 0.6375], ["O", 0.4325, 0.9836, 0.8584], ["O", 0.404, 0.0111, 0.1215], ["O", 0.8355, 0.4973, 0.4084], ["O", 0.8698, 0.4687, 0.1698], ["O", 0.2085, 0.0471, 0.8972], ["La", 0.5789, 0.8697, 0.8583], ["La", 0.0953, 0.2008, 0.962], ["In", 0.278, 0.6589, 0.3963], ["O", 0.6407, 0.8109, 0.0503], ["O", 0.5253, 0.4953, 0.5972], ["O", 0.6963, 0.0529, 0.2101], ["O", 0.3098, 0.2542, 0.0085], ["In", 0.3216, 0.1667, 0.164], ["O", 0.3026, 0.0921, 0.3306], ["O", 0.4035, 0.3065, 0.4981], ["O", 0.7661, 0.2114, 0.7894], ["La", 0.9585, 0.5006, 0.9835], ["In", 0.5251, 0.653, 0.6582], ["O", 0.4238, 0.7196, 0.4963], ["O", 0.5986, 0.6715, 0.8161], ["La", 0.2854, 0.6821, 0.8461], ["O", 0.6054, 0.3695, 0.3743], ["In", 0.8606, 0.3264, 0.4587], ["O", 0.4046, 0.7911, 0.9834], ["O", 0.8746, 0.9021, 0.1588], ["In", 0.8869, 0.3028, 0.1681], ["O", 0.7898, 0.6735, 0.2405], ["O", 0.5956, 0.5424, 0.0388], ["In", 0.6357, 0.2075, 0.2698], ["O", 0.4203, 0.9652, 0.5104], ["O", 0.557, 0.1415, 0.4195], ["O", 0.9158, 0.8575, 0.4793], ["O", 0.934, 0.2706, 0.6129], ["O", 0.2559, 0.3125, 0.2674], ["O", 0.9824, 0.0059, 0.9858], ["In", 0.7834, 0.8259, 0.596], ["O", 0.0506, 0.6214, 0.5755], ["O", 0.8714, 0.1947, 0.0332], ["O", 0.0361, 0.6261, 0.1286], ["O", 0.2743, 0.5879, 0.0275], ["O", 0.8415, 0.6586, 0.9573], ["In", 0.58, 0.7551, 0.4009], ["In", 0.0961, 0.4821, 0.4829], ["In", 0.4182, 0.376, 0.3328], ["In", 0.8342, 0.1038, 0.6806], ["O", 0.006, 0.3595, 0.8404], ["O", 0.5131, 0.8364, 0.2568], ["In", 0.3328, 0.8422, 0.5931], ["La", 0.4682, 0.6748, 0.118], ["O", 0.1641, 0.3904, 0.611], ["In", 0.71, 0.241, 0.9534], ["O", 0.4168, 0.4857, 0.1991], ["In", 0.1636, 0.429, 0.784], ["O", 0.0909, 0.582, 0.8333], ["O", 0.9275, 0.7929, 0.7033], ["O", 0.003, 0.0826, 0.7312], ["In", 0.3496, 0.4395, 0.5932], ["La", 0.6782, 0.4939, 0.2194], ["O", 0.4745, 0.2545, 0.207], ["In", 0.8171, 0.0311, 0.0548], ["O", 0.2902, 0.4978, 0.4383], ["O", 0.214, 0.2609, 0.7883], ["La", 0.3306, 0.9096, 0.3019], ["O", 0.5398, 0.2603, 0.9057], ["O", 0.1664, 0.8061, 0.9386], ["O", 0.6768, 0.6865, 0.5606], ["O", 0.1943, 0.1414, 0.5349], ["In", 0.6777, 0.5197, 0.4937], ["O", 0.3243, 0.5116, 0.7502], ["O", 0.7049, 0.9507, 0.6929], ["O", 0.8177, 0.5314, 0.7366], ["In", 0.8042, 0.7554, 0.093], ["In", 0.3066, 0.9353, 0.9844], ["In", 0.8418, 0.3621, 0.7447], ["O", 0.0549, 0.3596, 0.0927], ["O", 0.427, 0.7772, 0.7231], ["O", 0.7677, 0.1029, 0.5224], ["La", 0.8264, 0.9944, 0.3601], ["O", 0.1047, 0.5839, 0.3425], ["O", 0.6606, 0.0307, 0.9763], ["O", 0.3004, 0.7064, 0.2336], ["La", 0.1978, 0.4711, 0.186]]}, "run_times": ["r²SCAN and HSE06 on the channel's crystal in our DFT code (8 atoms): 8 s on 16 vCPUs (Intel Xeon).", "melt, quench and vibrations of the glass with PET-MAD, 6 runs (110 atoms): 1,729 to 2,575 s each on 4 vCPUs (AMD EPYC).", "r²SCAN relaxation of the glass in our DFT code, 6 runs (110 atoms): 214 to 796 s each on 16 vCPUs (AMD EPYC, Intel Xeon).", "levels of the glass in our DFT code, once with HSE06 and twice with dielectric-dependent PBE0, 6 runs (110 atoms): 312 to 891 s each on 16 vCPUs (AMD EPYC, Intel Xeon).", "melt and quench of the insulator on the channel with PET-MAD, 10 runs (280 atoms): 978 to 2,287 s each on 16 vCPUs (AMD EPYC).", "r²SCAN relaxation of the stack in our DFT code, 10 runs (376 atoms): 266 to 1,070 s each on 16 vCPUs (AMD EPYC, Intel Xeon)."]}